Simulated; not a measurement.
{"formula": "Pd2CrTe6", "space_group": "C2/m", "property": "Bader charges", "method": {"name": "r²SCAN+rVV10, with Bader's analysis of the density", "program": "our DFT code", "known_error": "In our tests on over 100 crystals, our DFT code's and VASP's mean charges of an element differed by 0.01 e in the median, and by about 0.3 e at most, in perchlorates, where our DFT code's match a calculation with all the electrons."}, "notes": ["Sites are numbered by element in the order of the structure's list, and are given only where an element's atoms differ by 0.05 e or more.", "A Bader charge is not an oxidation state: in a salt it's usually smaller, and in an alloy it also counts how the atoms share the space.", "Our own script averages the atoms' charges, and gives any maximum of the density on a bond between two like atoms of a non-metal or metalloid to those atoms.", "Electrons between the atoms, as in an electride, count as an atom's unless the density has a maximum there.", "The values leave out spin–orbit coupling.", "The remaining notes are on the crystal's structure and ground state.", "r²SCAN+rVV10 can give a metal moments that are too large, or that the real one lacks, and can choose the wrong order."], "caution": "The crystal's structure or ground state is in some doubt; see the notes after the results.", "structure": {"cell": {"a": 12.149, "b": 3.981, "c": 12.393, "beta": 126.29}, "sites": [["Pd", "4i", 0.3336, 0, 0.6688], ["Cr", "2a", 0, 0, 0], ["Te", "4i", 0.0965, 0, 0.4241], ["Te", "4i", 0.2445, 0, 0.2435], ["Te", "4i", 0.4212, 0, 0.09]], "relaxed_in": "r²SCAN+rVV10", "starting_structure": "a calculated one from the Alexandria database"}, "values": {"mean_charges_e": {"Pd": -0.16, "Cr": 0.97, "Te": -0.11}, "charges_of_unlike_sites_e": {"Te1": 0.13, "Te2": -0.12, "Te3": -0.34}, "mean_basin_volumes_Å3": {"Pd": 17.6, "Cr": 12.0, "Te": 32.4}}, "ground_state": {"method": "r²SCAN+rVV10", "program": "our DFT code", "energy_above_hull_meV_per_atom": 48, "magnetic_order": "ferromagnetic", "kind_of_order_is_decided_in_this_method": false}, "notes_on_the_results": {"notes": ["The remaining notes are on the crystal's structure and ground state.", "The magnetic order is undecided, since an opposed order that is relaxed from the starting structure is too close to parallel spins to rank.", "A state with opposed spins, in a cell of another shape, lies about as low, and the real crystal may be in it.", "Spin–orbit coupling takes the ground state's density of states at the Fermi level from 0.32 to 0.26 per eV per atom."]}, "run_times": {"this_property": ["Our DFT code, r²SCAN+rVV10 single point with Bader charges (9 atoms, 512 k-points, spin-polarised): 1.9 min on 16 vCPUs (AMD EPYC)."]}}